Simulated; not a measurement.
{"formula": "ZrNi4As2", "space_group": "P4_2/mnm", "property": "magnetic moments under pressure", "method": {"name": "r²SCAN, from cells of slightly less and more volume with the shape and atoms relaxed, at 0 K", "program": "dft", "known_error": "In our tests of r²SCAN on three strongly magnetic metals, the net moment's fall with pressure was within 12% of the measured one in two of them, but three times too small in YFe₂, and in 29 crystals whose d ln m/d ln V was 1 or more, another meta-GGA found no magnetic order in half, and typically differed by a factor of two in the rest."}, "caution": "The crystal's structure or ground state is in some doubt; see the notes after the results.", "structure": {"cell": {"a": 7.037, "c": 3.719}, "sites": [["Zr", "2a", 0, 0, 0], ["Ni", "8i", 0.1559, 0.5895, 0], ["As", "4f", 0.2829, 0.2829, 0]], "relaxed_in": "r²SCAN", "starting_structure": "a calculated one from the Materials Project"}, "values": {"log_moment_slope_with_log_volume": 5.1, "hydrostatic_bulk_modulus_GPa": 186}, "ground_state": {"method": "r²SCAN", "program": "dft", "energy_above_hull_meV_per_atom": 0, "magnetic_order": "ferromagnetic", "kind_of_order_is_decided_in_this_method": false}, "notes_on_the_results": {"notes": ["With 2% less and more volume (steps of 0.02 in ln V), and the shape and atoms relaxed, in the same magnetic order, the pressure changes by +3.89 and −3.54 GPa, which is a bulk modulus of 186 GPa. Each 1% of volume changes a by 0.37% and c by 0.26%.", "The integral of the spin density's size, which is 0.09 μB per atom, changes by −10.80% when squeezed and by +9.59% when stretched, so d ln m/d ln V is 5.10. The net moment changes by −0.060 and +0.052 μB per formula unit.", "The remaining notes are on the crystal's structure and ground state.", "The magnetic order is undecided, since the lowest states are too close to rank with confidence. DFT often gives a metal weak moments that the real one lacks, so this one's may not be real."]}, "run_times": {"this_property": ["r²SCAN relaxation in a fixed cell, 5 runs (14 atoms, 450 k-points, spin-polarised): from 24 s (1 step) to 59 s (4 steps) on 16 vCPUs (AMD EPYC), summing to 3.2 min."]}}